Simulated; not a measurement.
{"formula": "TbAsO4", "space_group": "I4_1/amd", "property": "Seebeck coefficient against doping and temperature", "of": {"carriers": "electrons"}, "method": {"name": "Boltzmann equation at a constant relaxation time, on r²SCAN's bands with spin–orbit coupling", "program": "VASP 6.6.1 and BoltzTraP2 26.3.1", "known_error": "In our only tests with gaps over 1 eV in r²SCAN, on three oxides and TiCoSb, whose gaps reach 2.2 eV, it fell short of all 14 measured coefficients, typically by a third."}, "notes": ["The bands are VASP's, with its own PAW files, since our DFT code can't give spin–orbit coupling with the PAW files that we made to hold 4f in the core. So their gap without the coupling can differ from the ground state's.", "BoltzTraP2 interpolated the bands from 120 k-points that symmetry leaves distinct, and misses further points near the edges by about 1 meV.", "Each mass is that of one parabolic band with as many electrons and the same conductivity or Seebeck coefficient.", "The values without an axis are for grains of all orientations side by side.", "While one sign of carrier conducts, the coefficient depends on how the relaxation time changes with energy, and not on its length. The second set of values has scattering in proportion to the density of states, which in doped crystals missed measurements by more, nearly always falling short, and sometimes had the wrong sign.", "Doping only moves the Fermi level in the static crystal's bands, which is crude at 10²¹ per cm³. Phonon drag and polarons are left out, and whether the crystal can be so doped or so heated isn't calculated.", "The remaining notes are on the crystal's structure and ground state.", "Tb is calculated as trivalent, with its 4f electrons held in the core, so their moment and levels are left out. Its PAW file is pslibrary's, regenerated with an added f projector that was set by agreement with VASP.", "Tb's filled 4f level can really lie above the anions' bands, and narrow the gap greatly.", "The gap in r²SCAN is usually too narrow, unless a real 4f level lies inside it."], "caution": "Some of these results are doubtful; see the notes after them.", "structure": {"origin_choice": 2, "cell": {"a": 7.093, "c": 6.308}, "sites": [["Tb", "4a", 0, 0.75, 0.125], ["As", "4b", 0, 0.25, 0.375], ["O", "16h", 0, 0.069, 0.2015]], "relaxed_in": "r²SCAN", "starting_structure": "a measured one from the Crystallography Open Database"}, "values": {"net_doping_per_cm3": [1e+18, 1e+19, 1e+20, 1e+21], "seebeck_coefficient_microvolt_per_K": {"300 K": [-394, -204, -65, null], "600 K": [-485, -290, -119, null], "900 K": [-540, -343, -162, null]}, "seebeck_coefficient_with_scattering_by_density_of_states_microvolt_per_K": {"300 K": [-343, -160, -39, null], "600 K": [-434, -240, -79, null], "900 K": [-486, -290, -112, null]}, "seebeck_coefficient_by_axis_microvolt_per_K": {"a": {"300 K": [-394, -204, -64, null], "600 K": [-485, -290, -118, null], "900 K": [-540, -343, -161, null]}, "c": {"300 K": [-394, -204, -65, null], "600 K": [-485, -290, -119, null], "900 K": [-541, -344, -163, null]}}, "conductivity_over_relaxation_time_1e18_per_ohm_m_s": {"300 K": [0.059, 0.59, 5.5, null], "600 K": [0.057, 0.57, 5.4, null], "900 K": [0.054, 0.54, 5.2, null]}, "conductivity_over_relaxation_time_by_axis_1e18_per_ohm_m_s": {"a": {"300 K": [0.058, 0.57, 5.4, null], "600 K": [0.055, 0.55, 5.2, null], "900 K": [0.053, 0.53, 5.0, null]}, "c": {"300 K": [0.063, 0.62, 5.8, null], "600 K": [0.06, 0.6, 5.7, null], "900 K": [0.058, 0.57, 5.5, null]}}, "fermi_level_above_the_conduction_band_bottom_eV": {"300 K": [-0.05, 0.02, 0.16, null], "600 K": [-0.16, -0.04, 0.15, null], "900 K": [-0.29, -0.11, 0.12, null]}, "conductivity_mass_in_electron_masses": {"300 K": [0.47, 0.48, 0.51, null], "600 K": [0.49, 0.5, 0.52, null], "900 K": [0.52, 0.52, 0.54, null]}, "seebeck_mass_in_electron_masses": {"300 K": [0.46, 0.46, 0.47, null], "600 K": [0.47, 0.47, 0.48, null], "900 K": [0.48, 0.48, 0.49, null]}, "highest_power_factor_over_relaxation_time_1e10_W_per_m_K2_s": {"300 K": 2.8, "600 K": 7.7, "900 K": 14}, "doping_at_that_power_factor_per_cm3": {"300 K": 3e+19, "600 K": 8e+19, "900 K": 7e+20}, "seebeck_coefficient_at_that_power_factor_microvolt_per_K": {"300 K": -130, "600 K": -136, "900 K": -69}, "with_a_coefficient_of_at_least_100_microvolt_per_K": {"highest_power_factor_over_relaxation_time_1e10_W_per_m_K2_s": {"900 K": 14}, "doping_at_that_power_factor_per_cm3": {"900 K": 2e+20}, "seebeck_coefficient_at_that_power_factor_microvolt_per_K": {"900 K": -132}}, "gap_of_these_bands_eV": 4.76}, "ground_state": {"method": "r²SCAN", "program": "our DFT code", "energy_above_hull_meV_per_atom": 0, "magnetic_order_without_4f_moments": "none"}, "notes_on_the_results": {"notes": ["The bands have a gap of 4.76 eV, against a gap of 4.77 eV without spin–orbit coupling. The 4f electrons of Tb are held in the core. That leaves out their moments, which would scatter the carriers, and their levels, which may lie in the gap and trap them.", "Within 0.3 eV of their bottom, the conduction bands have minima at Γ (one valley).", "A null Seebeck coefficient at one doping is where the Fermi level would lie over 0.5 eV beyond the gap, which wasn't calculated.", "The highest power factor is sought among the dopings of 10¹⁷ to 10²¹ per cm³ that give the coefficient the carriers' own sign, and leave the Fermi level within 0.5 eV of the gap. At 900 K it is still rising at one of those limits. At 900 K its coefficient is under 100 μV/K in size, so the carriers' own conduction of heat would leave a poor thermoelectric.", "The remaining notes are on the crystal's structure and ground state.", "Learned potentials relaxed some other structures of this formula and put them higher, and DFT didn't calculate them, so one may still be lower."]}, "run_times": {"this_property": ["VASP, r²SCAN single point, 2 runs (12 atoms): 31 s (3×3×3 k-mesh, light settings) and 79 s (5×5×5 k-mesh) on 4 vCPUs (AMD EPYC).", "VASP, r²SCAN single point with band energies (12 atoms, 4×4×4 k-mesh, bands at 79 k-points): 4.5 min on 4 vCPUs (AMD EPYC).", "VASP, r²SCAN+SOC single point with band energies, 3 runs (12 atoms, 4×4×4 k-mesh): from 5.5 min (bands at 16 k-points) to 16 min (bands at 96 k-points) on 16 vCPUs, summing to 35 min.", "BoltzTraP2, band interpolation and Boltzmann transport (12 atoms, 12 bands, 120 irreducible k-points): 4 s on 4 vCPUs (AMD EPYC).", "BoltzTraP2, band interpolation and search for valleys (12 atoms, 12 bands, 120 irreducible k-points): 1 s on 4 vCPUs (AMD EPYC).", "Together these used 9.7 vCPU-hours."]}}